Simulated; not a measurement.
{"formula": "Fe2Co4GaSi", "space_group": "R-3m", "property": "optical response and colour of a metal", "method": {"name": "r²SCAN", "program": "dft", "known_error": "In our tests on 21 metals, its reflectance near 633 nm missed the measured one by 4 percentage points in the median, but by 19 to 28 in copper, TiN and AuAl₂, and in an earlier test by 38 in VN."}, "notes": ["The spectrum is that of independent particles, without local fields or spin–orbit coupling. The free electrons' damping isn't calculated, but taken as 0.1 eV. The transitions between bands are smeared by 0.1 eV, and their lifetimes, which would smooth peaks and dips, are left out.", "A reflectance is a flat surface's at normal incidence, and the colour is that of its mirror reflection in daylight. They and ε are means over polarisations. The film is free-standing and has that mean ε, and the sunlight is AM1.5G. The sphere is far smaller than the wavelength, and a value for a range is a mean over photon energy.", "These are the figures of the magnetic order that is given, and can change much with that order. The plasma energy and colour can be far off if the moments are false.", "The lowest plasmon is taken as the first energy at which ε₁ rises through zero with an ε₂ under 2, or under 5 if that zero is sharp. The strongest peak of energy loss can lie far higher.", "The remaining notes are on the crystal's structure and ground state.", "r²SCAN can give a metal moments that are too large, or that the real one lacks, and can choose the wrong order."], "structure": {"cell": {"a": 3.982, "c": 19.518}, "sites": [["Fe", "6c", 0, 0, 0.2505], ["Co", "6c", 0, 0, 0.1276], ["Co", "6c", 0, 0, 0.3779], ["Ga", "3a", 0, 0, 0], ["Si", "3b", 0, 0, 0.5]], "relaxed_in": "r²SCAN", "starting_structure": "a calculated one from the Materials Project"}, "values": {"unscreened_plasma_energy_of_free_electrons_eV": 5.66, "least_unscreened_plasma_energy_over_polarisations_eV": 5.3, "polarisation_of_plasmon_and_onset": "none, as they are those of the mean ε", "lowest_plasmon_eV": 1.22, "interband_onset_eV": null, "width_of_clear_window_above_plasmon_eV": 0.0, "reflectance_percent": {"450 nm": 55, "550 nm": 65, "633 nm": 56, "650 nm": 55}, "permittivity_at_633_nm": {"ε1": 17, "ε2": 31}, "interband_ε2": {"0.5 eV": 18, "0.75 eV": 5.7, "1 eV": 2.4, "1.25 eV": 2.1, "1.5 eV": 11, "2 eV": 32, "3 eV": 14, "5 eV": 6.5}, "colour_CIELAB": {"L*": 84, "a*": -9, "b*": 5, "C*": 11}, "sunlight_absorbed_by_an_opaque_piece_percent": 41, "daylight_through_a_10_nm_film_percent": 12, "width_of_hyperbolic_range_eV": 0.0, "absorption_of_a_small_sphere_in_water_um2_per_um3": {"400 to 700 nm": 13, "700 to 1350 nm": 7.4}, "mean_interband_ε2_from_800_to_2500_nm": 5.9}, "ground_state": {"method": "r²SCAN", "program": "dft", "energy_above_hull_meV_per_atom": 0, "magnetic_order": "ferromagnetic"}, "notes_on_the_results": {"notes": ["The free electrons' plasma energy is 5.66 eV (5.8 across c and 5.3 along c). With the transitions between bands, the lowest plasmon lies at 1.22 eV, where the mean ε₁ rises through zero and ε₂, with the free electrons' part, is 3.7. With such a loss a zero counts only if its width is under a fifth of its energy, and this one's width is 0.11 eV, which depends on the assumed damping. By axis, the lowest plasmons are: 1.22 eV across c and none under 8 eV (a zero at 1.23 eV is too damped) along c.", "Up to 8 eV, the mean ε₂ of the transitions between bands has a local peak of 39 at 2.2 eV. It is already over 1 at 0.3 eV, the lowest energy that is looked at, so no onset is given. It is over 1 at the plasmon, so no clear window, in which it would stay under 1, opens there.", "Between 0.5 and 5 eV, a small sphere of it in water absorbs with its most prominent peak at 1.17 eV, where its cross-section for each volume is 34 μm² per μm³ and ε is −3.5 + 3.1i for the polarisation that absorbs most. By 5 eV that cross-section has risen further, to 62. The sphere's plasmon needs ε₁ near −3.5 and a small ε₂.", "From 4.82 eV to 5.01 eV, ε₁ is negative for one polarisation and positive for another, and that is the widest of several such stretches. But to count as hyperbolic it has to be larger in size than ε₂ in both, and no such range is 0.05 eV wide. Within that stretch it comes nearest at 4.95 eV, where ε is 0.18 + 6.6i across c and −0.18 + 6.7i along c."]}, "run_times": {"this_property": ["r²SCAN single point with independent-particle optics (8 atoms, 1,323 k-points, 60 empty bands, k·p interpolation between the k-points, spin-polarised): 11 min on 16 vCPUs (AMD EPYC)."]}}